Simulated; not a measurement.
{"formula": "Bi4Te3Se3", "space_group": "R3m", "property": "orbital make-up of the electronic states", "method": {"name": "r²SCAN+rVV10, with Löwdin's projections of the states", "program": "our DFT code", "known_error": "In our tests on 61 crystals, our DFT code and VASP agreed within 0.05 eV on a centre and 1 point on a share nine times in ten, but another choice of orbitals often changes a share by 10 to 60% of itself, and typically moves a centre by 0.1 eV, or by 0.3 for an early metal's d and 0.7 for a metal's p."}, "notes": ["Our DFT code projects the states on free atoms' orbitals, made orthogonal by Löwdin's method, and our own script averages over energy, so counts and shares are approximate.", "A shell's centre is the mean energy of the middle 80% of its filled states, over all its element's atoms, and its marks are the means around their 10% and 90% points. Its count includes its share of the bonds, so a formally empty shell has one too.", "Energies are from the valence-band top, and states are counted down to −17 eV. A shell may have gaps between its marks, so its centre is a mean and needn't be a level. Weight in a distant band can pull a mark far out, and the centre too.", "The shares of the highest filled and the lowest empty state are means over any states that are degenerate with them. Those within 0.3 eV can differ, since a flatter band nearby can outweigh that state.", "The rest of the states lies in shells that aren't named, such as most elements' outer s, or in no orbital, as between the atoms.", "These states are calculated without spin–orbit coupling, which would split Bi 6p, Se 4p and Te 5p, and could mix or swap the make-up of the band edges.", "The remaining notes are on the crystal's structure and ground state.", "The ground state's two gaps alone don't show whether spin–orbit coupling has inverted the bands.", "Without spin–orbit coupling, the gap in r²SCAN+rVV10 of a compound of Pb, Bi or Po can be far wider than the real one, as it is in PbTe and Bi₂Te₃.", "With spin–orbit coupling a gap in r²SCAN+rVV10 is usually too narrow, unless the bands are inverted, so it needn't be nearer the real one than the gap without."], "structure": {"cell": {"a": 4.264, "c": 60.931}, "sites": [["Bi", "3a", 0, 0, 0], ["Bi", "3a", 0, 0, 0.1012], ["Bi", "3a", 0, 0, 0.4961], ["Bi", "3a", 0, 0, 0.6054], ["Te", "3a", 0, 0, 0.1919], ["Te", "3a", 0, 0, 0.6957], ["Te", "3a", 0, 0, 0.9095], ["Se", "3a", 0, 0, 0.3024], ["Se", "3a", 0, 0, 0.4101], ["Se", "3a", 0, 0, 0.7985]], "relaxed_in": "r²SCAN+rVV10", "starting_structure": "a calculated one from the Materials Project"}, "values": {"filled_shells": {"Bi 6s": {"electrons_per_atom": 2.0, "centre_eV": -10.65, "lower_mark_eV": -13.3, "upper_mark_eV": -4.4}, "Bi 6p": {"electrons_per_atom": 2.5, "centre_eV": null, "lower_mark_eV": null, "upper_mark_eV": -1.7}, "Te 5s": {"electrons_per_atom": 1.9, "centre_eV": -10.67, "lower_mark_eV": -12.4, "upper_mark_eV": -7.4}, "Te 5p": {"electrons_per_atom": 4.3, "centre_eV": -2.2, "lower_mark_eV": -4.8, "upper_mark_eV": -0.7}, "Se 4p": {"electrons_per_atom": 4.6, "centre_eV": -2.54, "lower_mark_eV": -5.2, "upper_mark_eV": -0.8}}, "shares_within_0.3_eV_of_the_valence_band_top_percent": {"Te 5p": 53, "Se 4p": 25, "Bi 6s": 10, "Bi 6p": 8, "Te 5s": 1, "the rest": 3}, "shares_within_0.3_eV_of_the_conduction_band_bottom_percent": {"Bi 6p": 58, "Te 5p": 17, "Se 4p": 7, "Bi 6s": 3, "Te 5s": 2, "the rest": 13}, "shares_of_the_highest_filled_state_percent": {"Te 5p": 51, "Se 4p": 27, "Bi 6s": 12, "Bi 6p": 5, "Te 5s": 1, "the rest": 3}, "shares_of_the_lowest_empty_state_percent": {"Bi 6p": 62, "Te 5p": 13, "Te 5s": 5, "Bi 6s": 3, "Se 4p": 2, "the rest": 14}}, "ground_state": {"method": "r²SCAN+rVV10", "program": "our DFT code", "energy_above_hull_meV_per_atom": 1, "magnetic_order": "none"}, "notes_on_the_results": {"notes": ["Part of Bi 6p lies far down, among the s bands, which pull its lower mark down to −9.9 eV, and can pull its centre too, which comes out at −3.72 eV, so neither is given as a value."]}, "run_times": {"this_property": ["Our DFT code, r²SCAN+rVV10 single point with density of states (10 atoms, 8×8×8 k-mesh, 15×15×15 k-mesh for the density of states): 81 s on 16 vCPUs (AMD EPYC)."]}}